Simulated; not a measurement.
{"formula": "GaAlF6", "space_group": "R-3", "property": "phonon spectrum", "method": {"name": "harmonic phonons by finite displacements in r²SCAN", "program": "The DFT code for the forces and phonopy 4.13 for the interpolation, with our own scripts for the force constants and sums", "known_error": "In our tests of r²SCAN on insulators without moments, the highest optical frequency at Γ, without any longitudinal shift, was typically 1.3% from the measured one (91 crystals) and the entropy at 298 K 1.2% (62), with nine in ten within about 6 and 4%, but one soft polar mode was 30% too low."}, "notes": ["The force constants are from frozen waves at 8 distinct wavevectors, on a superlattice that is at least 14 Å across.", "The LO–TO splitting is from Born charges and ε∞ found by perturbation theory with r²SCAN.", "The optical frequencies at Γ are without the shift of the longitudinal modes.", "The sums over the modes are given whether or not the crystal survives to each temperature, and leave out anharmonicity and thermal expansion.", "An instability between the calculated wavevectors could be missed, as could a weak one to a uniform strain.", "The Debye temperature is that of a Debye spectrum with the same mean frequency, and can lie far from the usual one, which rests on the sound waves.", "The dispersion's lines are in the reciprocal axes of the conventional cell, and run from Γ up to the wave that doubles the primitive cell. A point with * is interpolated, which is least sure for the lowest branches, and can make a real mode imaginary. At ζ = 0 the longitudinal modes have their shift for that direction.", "Wavevectors q are in the reciprocal axes of the conventional cell.", "The remaining notes are on the crystal's structure and ground state.", "The gap of a halide in r²SCAN is typically 25 to 35% too narrow, by our tests."], "values": {"has_imaginary_modes": false, "highest_frequency_cm-1": 750, "optical_frequencies_at_gamma_cm-1": [138, 138, 214, 214, 218, 234, 268, 268, 282, 339, 359, 359, 451, 451, 464, 464, 465, 610, 617, 617, 681], "highest_longitudinal_frequency_at_gamma_cm-1": 750, "frequencies_at_zone_boundary_cm-1": {"q = (0, 1/2, 1)": [101, 102, 149, 160, 205, 210, 218, 232, 233, 264, 277, 282, 294, 306, 362, 453, 479, 490, 528, 604, 610, 614, 617, 647], "q = (1/2, 0, 1/2)": [118, 141, 143, 165, 174, 199, 215, 249, 255, 273, 295, 306, 314, 336, 382, 407, 428, 473, 528, 533, 569, 571, 676, 738], "q = (0, 0, 3/2)": [136, 136, 152, 152, 184, 220, 239, 239, 270, 270, 270, 280, 340, 340, 361, 426, 426, 458, 532, 532, 570, 570, 679, 749]}, "dispersion_cm-1": {"(ζ, 0, 0)": {"ζ = 0": [0, 0, 0, 138, 138, 214, 218, 219, 234, 268, 282, 326, 339, 359, 359, 451, 451, 464, 465, 490, 610, 617, 681, 744], "ζ = 3/8*": [97, 113, 137, 160, 168, 202, 211, 245, 252, 264, 294, 304, 322, 336, 362, 424, 449, 472, 503, 527, 582, 600, 673, 727], "ζ = 3/4": [100, 129, 152, 168, 177, 202, 228, 238, 251, 268, 281, 286, 327, 339, 357, 429, 449, 491, 499, 532, 570, 613, 668, 722], "ζ = 9/8*": [101, 115, 150, 157, 164, 221, 229, 234, 250, 267, 275, 300, 339, 342, 348, 437, 448, 466, 496, 529, 585, 599, 675, 736], "ζ = 3/2": [101, 102, 149, 160, 205, 210, 218, 232, 233, 264, 277, 282, 294, 306, 362, 453, 479, 490, 528, 604, 610, 614, 617, 647]}, "(ζ, ζ, 0)": {"ζ = 0": [0, 0, 0, 138, 138, 214, 218, 219, 234, 268, 282, 326, 339, 359, 359, 451, 451, 464, 465, 490, 610, 617, 681, 744], "ζ = 1/6*": [73, 101, 109, 151, 155, 208, 213, 243, 249, 261, 290, 309, 329, 350, 363, 418, 447, 480, 490, 510, 586, 613, 677, 731], "ζ = 1/4": [103, 130, 146, 167, 169, 205, 210, 232, 251, 265, 295, 301, 316, 344, 356, 413, 458, 498, 499, 530, 570, 612, 668, 718], "ζ = 1/3*": [130, 133, 152, 169, 184, 200, 214, 223, 249, 264, 284, 293, 309, 333, 346, 431, 476, 508, 512, 528, 585, 613, 655, 696], "ζ = 1/2": [101, 102, 149, 160, 205, 210, 218, 232, 233, 264, 277, 282, 294, 306, 362, 453, 479, 490, 528, 604, 610, 614, 617, 647]}, "(0, 0, ζ)": {"ζ = 0": [0, 0, 0, 138, 138, 214, 214, 218, 254, 268, 268, 339, 349, 359, 359, 451, 451, 464, 464, 468, 617, 617, 681, 750], "ζ = 3/8*": [42, 42, 64, 143, 143, 216, 216, 220, 252, 270, 270, 334, 352, 357, 357, 445, 445, 467, 474, 474, 613, 613, 681, 749], "ζ = 3/4*": [82, 82, 120, 154, 154, 221, 221, 228, 246, 274, 274, 321, 350, 350, 356, 436, 436, 464, 494, 494, 600, 600, 680, 748], "ζ = 9/8*": [117, 117, 157, 157, 164, 228, 231, 231, 251, 274, 274, 301, 343, 343, 360, 429, 429, 460, 518, 518, 582, 582, 679, 749], "ζ = 3/2": [136, 136, 152, 152, 184, 220, 239, 239, 270, 270, 270, 280, 340, 340, 361, 426, 426, 458, 532, 532, 570, 570, 679, 749]}}, "density_of_states": {"bin_width_cm-1": 40, "percent_of_modes": [0, 1, 4, 9, 8, 10, 12, 9, 8, 1, 3, 6, 7, 3, 4, 5, 4, 2, 2]}, "mean_frequency_cm-1": 352, "mean_frequency_by_element_cm-1": {"Ga": 265, "Al": 459, "F": 348}, "debye_temperature_of_the_mean_frequency_K": 675, "widest_gap_cm-1": 25, "branch_groups": [{"branches": 15, "range_cm-1": [0, 382], "kinetic_energy_percent": {"F": 79, "Ga": 16}}, {"branches": 9, "range_cm-1": [407, 750], "kinetic_energy_percent": {"F": 68, "Al": 25}}], "zero_point_energy_meV_per_atom": 65.4, "vibrational_free_energy_meV_per_atom": {"50 K": 65, "100 K": 64, "200 K": 56, "298 K": 41, "600 K": -43, "1000 K": -209}, "vibrational_entropy_J_per_K_mol_atoms": {"50 K": 0.7, "100 K": 3.8, "200 K": 11.6, "298 K": 18.5, "600 K": 33.6, "1000 K": 45.8}, "isochoric_heat_capacity_J_per_K_mol_atoms": {"50 K": 2.0, "100 K": 7.4, "200 K": 15.3, "298 K": 19.3, "600 K": 23.2, "1000 K": 24.3}, "isochoric_specific_heat_at_298_K_J_per_g_K": 0.733, "mean_on_site_force_constant_N_per_m": {"Ga": 375, "Al": 380, "F": 170}, "rms_displacement_along_one_axis_at_298_K_Å": {"Ga": 0.065, "Al": 0.067, "F": 0.091}, "rms_displacement_along_one_axis_at_0_K_Å": {"Ga": 0.036, "Al": 0.043, "F": 0.058}, "rms_displacement_by_axis_at_298_K_Å": {"Ga": {"c": 0.064, "perpendicular to c": 0.066}, "Al": {"c": 0.065, "perpendicular to c": 0.068}, "F": {"c": 0.093, "perpendicular to c": 0.09}}}, "structure": {"cell": {"a": 4.903, "c": 12.792}, "sites": [["Ga", "3a", 0, 0, 0], ["Al", "3b", 0, 0, 0.5], ["F", "18f", 0.0082, 0.3986, 0.2481]], "relaxed_in": "r²SCAN", "starting_structure": "a calculated one from the Alexandria database"}, "ground_state": {"method": "r²SCAN", "program": "dft", "energy_above_hull_meV_per_atom": 4, "magnetic_order": "none"}, "notes_on_the_results": {"notes": ["The zone's boundary is listed only where a wave doubles the cell. The softest mode there has 45% of its kinetic energy on F, 41% on Ga and 14% on Al."]}, "run_times": {"this_property": ["r²SCAN single point, 43 runs: from 6 s (8 atoms, 128 k-points) to 20 s (16 atoms, 64 k-points) on 4 vCPUs (AMD EPYC), summing to 11 min.", "r²SCAN single point, 48 runs (32 atoms, 32 k-points): 6 to 14 s each on 16 vCPUs (AMD EPYC), summing to 8.0 min.", "r²SCAN DFPT permittivity and Born charges with their ground state (8 atoms, 100 k-points, further k-points of its own for the field's response): 11 s on 4 vCPUs (AMD EPYC).", "phonopy, phonon spectrum and thermal properties from given force constants (8 atoms): 5 s on 4 vCPUs (Intel Xeon).", "phonopy, phonon density of states from given force constants (8 atoms): 3 s on 4 vCPUs (Intel Xeon).", "phonopy, phonon dispersion from given force constants (8 atoms): 2 s on 4 vCPUs (Intel Xeon).", "Together these used 2.9 vCPU-hours."]}}